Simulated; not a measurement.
{"formula": "Ba2YScO5", "space_group": "Cmc2_1", "property": "band gap", "method": {"name": "HSE06, without phonons or spin–orbit coupling, but for the values that name the coupling", "program": "dft"}, "notes": ["Coordinates of k are in the reciprocal axes of the conventional cell."], "structure": {"cell": {"a": 3.592, "b": 14.091, "c": 11.772}, "sites": [["Ba", "4a", 0, 0.0973, 0], ["Ba", "4a", 0, 0.1484, 0.3824], ["Y", "4a", 0, 0.2147, 0.6642], ["Sc", "4a", 0, 0.4754, 0.23], ["O", "4a", 0, 0.0504, 0.6549], ["O", "4a", 0, 0.2772, 0.0373], ["O", "4a", 0, 0.3215, 0.2793], ["O", "4a", 0, 0.375, 0.686], ["O", "4a", 0, 0.4906, 0.8917]], "relaxed_in": "r²SCAN", "starting_structure": "a calculated one from the Alexandria database"}, "values": {"band_gap_eV": 4.67, "gap_type": "indirect", "valence_top_at": "Γ", "conduction_bottom_at": "zone-boundary point k = (0, 1, 0)", "least_direct_gap_eV": 4.72, "least_direct_gap_at": "zone-boundary point k = (0, 1, 0)", "band_gap_with_spin_orbit_eV": 4.67}, "ground_state": {"method": "r²SCAN", "program": "dft", "energy_above_hull_meV_per_atom": 56, "band_gap_eV": 3.7, "magnetic_order": "none"}, "notes_on_the_results": {"notes": ["Spin–orbit coupling doesn't change the gap in r²SCAN on this structure, and so is taken not to change HSE06's."], "on_the_method": {"known_error": "In our tests on crystals other than halides to which it gave 4 to 6 eV, HSE06 missed 14 measured band gaps by 0.4 eV on average, nearly always too narrow, and 28 edges of absorption by as much, either way."}}, "run_times": {"this_property": ["HSE06 single point with band energies (18 atoms, 20 k-points, bands at 3 k-points): 21 s on 16 vCPUs (AMD EPYC).", "r²SCAN+SOC single point with band energies (18 atoms, 40 k-points, with a search for the band edges over many further k-points): 1.8 min on 16 vCPUs (AMD EPYC).", "Together these used 35 vCPU-minutes.", "Of these, the runs added for a study of the band edges with spin–orbit coupling (methods run: r²SCAN+SOC) used 29 vCPU-minutes.", "A calculation may also rest on runs that weren't added for it."]}}